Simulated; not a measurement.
{"formula": "MgFeTiO4", "space_group": "P4_122", "property": "band gap", "method": {"name": "HSE06, without phonons or spin–orbit coupling", "program": "dft", "known_error": "In our tests on 44 magnetic insulators of 3d metals, HSE06 missed the measured gap, mostly an edge of absorption, by 0.7 eV on average, and was usually too wide."}, "notes": ["Whether the gap is direct is judged in the zone of the magnetic cell, which is twice as large as the crystal's primitive cell and folds its bands.", "The remaining notes are on the crystal's structure and ground state.", "r²SCAN+U can choose the wrong magnetic order, or give one to a crystal that really has none."], "caution": "The crystal's structure or ground state is in some doubt; see the notes after the results.", "values": {"band_gap_eV": 2.48, "gap_type": "indirect, but nearly direct", "least_direct_gap_eV": 2.51, "sizes_of_the_largest_moments_within_atomic_spheres_μB": {"Fe": 3.35}}, "structure": {"cell": {"a": 6.057, "c": 8.338}, "sites": [["Mg", "4a", 0, 0.2476, 0], ["Fe", "4c", 0.2481, 0.2481, 0.375], ["Ti", "4b", 0.5, 0.2404, 0], ["O", "8d", 0.0315, 0.2641, 0.7518], ["O", "8d", 0.2603, 0.4771, 0.9856]], "relaxed_in": "r²SCAN+U (U = 2.5 eV on Fe and 1.4 eV on Ti)", "starting_structure": "a calculated one from the Open Quantum Materials Database"}, "ground_state": {"method": "r²SCAN+U", "program": "dft", "energy_above_hull_meV_per_atom": 4, "band_gap_eV": 1.87, "magnetic_order": "antiferromagnetic"}, "notes_on_the_results": {"notes": ["The remaining notes are on the crystal's structure and ground state.", "The lowest calculated mixture of competing phases rests on the fitted energy of Fe, with which that metal's compounds are usually off by 0.1 eV for each of its atoms, and seldom by over 0.3. Alloys and other metal-rich compounds of Fe are left out in r²SCAN+U, and one of them might lower the mixture."]}, "run_times": {"this_property": ["HSE06 single point with band energies (56 atoms, 12 k-points, bands at 7 k-points, spin-polarised): 2.9 min on 32 vCPUs (AMD EPYC)."]}}